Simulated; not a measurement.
{"formula": "Li3Nb4VO12", "space_group": "P1", "property": "electric field gradients and quadrupole couplings", "method": {"name": "r²SCAN+U (U = 1 eV on V)", "program": "dft", "known_error": "In our tests on 74 crystals, none a known magnet or with a U, 83 quadrupole couplings lay typically 10% from the measured ones, but small ones can be far off, and in four salts with nearly degenerate d orbitals Fe's Mössbauer splittings were mostly 1.6 to 3 times too large."}, "notes": ["The gradients are for atoms at rest. Vzz is the tensor's principal value of largest size. A coupling is the size of eQVzz/h, for the isotope's tabulated quadrupole moment Q (Stone, IAEA, INDC(NDS)-0833, 2021). A site's number counts its element's sites in the structure's order.", "The gradients are those of the magnetic state, whose order, uneven filling of the orbitals or slight distortion can give a site a gradient or an asymmetry that the structure's symmetry forbids. Where it makes a site's atoms differ, the largest is given. An NQR line leaves out the hyperfine field of that order, which would split it.", "The remaining notes are on the crystal's structure and ground state.", "r²SCAN+U can choose the wrong magnetic order, or give one to a crystal that really has none."], "caution": "Some of these results are doubtful; see the notes after them.", "structure": {"cell": {"a": 5.151, "b": 5.548, "c": 7.551, "alpha": 95.49, "beta": 90.03, "gamma": 90.2}, "sites": [["Li", "1a", 0, 0, 0], ["Li", "1a", 0.0036, 0.9986, 0.5051], ["Li", "1a", 0.4992, 0.5009, 0.506], ["Nb", "1a", 0.0044, 0.5623, 0.7111], ["Nb", "1a", 0.4977, 0.0694, 0.2238], ["Nb", "1a", 0.5077, 0.0615, 0.7165], ["Nb", "1a", 0.9969, 0.5783, 0.2183], ["V", "1a", 0.4976, 0.4627, 0.0207], ["O", "1a", 0.1314, 0.6007, 0.9572], ["O", "1a", 0.177, 0.9044, 0.2668], ["O", "1a", 0.1959, 0.2834, 0.6367], ["O", "1a", 0.3029, 0.7835, 0.6408], ["O", "1a", 0.3222, 0.407, 0.2674], ["O", "1a", 0.3666, 0.1041, 0.9588], ["O", "1a", 0.6289, 0.0967, 0.4617], ["O", "1a", 0.6771, 0.4142, 0.7706], ["O", "1a", 0.6858, 0.7757, 0.1356], ["O", "1a", 0.8056, 0.2784, 0.1355], ["O", "1a", 0.8197, 0.91, 0.7665], ["O", "1a", 0.8719, 0.5984, 0.4601]], "relaxed_in": "r²SCAN+U (U = 1 eV on V)", "starting_structure": "a calculated one from the Materials Project"}, "values": {"sites": {"Li1": {"Vzz_1e21_V_per_m2": 0.1, "asymmetry": 0.12, "isotope": "7Li", "quadrupole_coupling_size_MHz": 0.093, "highest_NQR_line_MHz": 0.047}, "Li2": {"Vzz_1e21_V_per_m2": 0.07, "asymmetry": 0.08, "isotope": "7Li", "quadrupole_coupling_size_MHz": 0.07, "highest_NQR_line_MHz": 0.035}, "Li3": {"Vzz_1e21_V_per_m2": 0.08, "asymmetry": 0.15, "isotope": "7Li", "quadrupole_coupling_size_MHz": 0.073, "highest_NQR_line_MHz": 0.037}, "Nb1": {"Vzz_1e21_V_per_m2": 2.68, "asymmetry": 0.43, "Vzz_axis": "at 25° to its shortest bond (to O)", "isotope": "93Nb", "quadrupole_coupling_size_MHz": 20.8, "highest_NQR_line_MHz": 3.41}, "Nb2": {"Vzz_1e21_V_per_m2": -2.71, "asymmetry": 0.28, "Vzz_axis": "at 74° to its shortest bond (to O)", "isotope": "93Nb", "quadrupole_coupling_size_MHz": 20.9, "highest_NQR_line_MHz": 3.47}, "Nb3": {"Vzz_1e21_V_per_m2": -2.43, "asymmetry": 0.83, "Vzz_axis": "at 65° to its shortest bond (to O)", "isotope": "93Nb", "quadrupole_coupling_size_MHz": 18.8, "highest_NQR_line_MHz": 2.95}, "Nb4": {"Vzz_1e21_V_per_m2": -1.68, "asymmetry": 0.42, "Vzz_axis": "towards a neighbouring O", "isotope": "93Nb", "quadrupole_coupling_size_MHz": 13.0, "highest_NQR_line_MHz": 2.13}, "V": {"Vzz_1e21_V_per_m2": 1.15, "asymmetry": 0.31, "isotope": "51V", "quadrupole_coupling_size_MHz": 1.45, "highest_NQR_line_MHz": 0.307}, "O1": {"Vzz_1e21_V_per_m2": -2.53, "asymmetry": 0.5, "isotope": "17O", "quadrupole_coupling_size_MHz": 1.57, "highest_NQR_line_MHz": 0.45}, "O2": {"Vzz_1e21_V_per_m2": -1.4, "asymmetry": 0.69, "isotope": "17O", "quadrupole_coupling_size_MHz": 0.865, "highest_NQR_line_MHz": 0.241}, "O3": {"Vzz_1e21_V_per_m2": -1.62, "asymmetry": 0.57, "isotope": "17O", "quadrupole_coupling_size_MHz": 1.0, "highest_NQR_line_MHz": 0.285}, "O4": {"Vzz_1e21_V_per_m2": 1.68, "asymmetry": 0.75, "isotope": "17O", "quadrupole_coupling_size_MHz": 1.04, "highest_NQR_line_MHz": 0.287}, "O5": {"Vzz_1e21_V_per_m2": -2.46, "asymmetry": 0.29, "isotope": "17O", "quadrupole_coupling_size_MHz": 1.52, "highest_NQR_line_MHz": 0.45}, "O6": {"Vzz_1e21_V_per_m2": -2.61, "asymmetry": 0.15, "isotope": "17O", "quadrupole_coupling_size_MHz": 1.61, "highest_NQR_line_MHz": 0.482}, "O7": {"Vzz_1e21_V_per_m2": 1.51, "asymmetry": 0.98, "isotope": "17O", "quadrupole_coupling_size_MHz": 0.932, "highest_NQR_line_MHz": 0.247}, "O8": {"Vzz_1e21_V_per_m2": -2.6, "asymmetry": 0.34, "isotope": "17O", "quadrupole_coupling_size_MHz": 1.61, "highest_NQR_line_MHz": 0.472}, "O9": {"Vzz_1e21_V_per_m2": -2.47, "asymmetry": 0.29, "isotope": "17O", "quadrupole_coupling_size_MHz": 1.53, "highest_NQR_line_MHz": 0.45}, "O10": {"Vzz_1e21_V_per_m2": -2.67, "asymmetry": 0.42, "isotope": "17O", "quadrupole_coupling_size_MHz": 1.65, "highest_NQR_line_MHz": 0.481}, "O11": {"Vzz_1e21_V_per_m2": -1.86, "asymmetry": 0.7, "isotope": "17O", "quadrupole_coupling_size_MHz": 1.15, "highest_NQR_line_MHz": 0.321}, "O12": {"Vzz_1e21_V_per_m2": -1.57, "asymmetry": 0.78, "isotope": "17O", "quadrupole_coupling_size_MHz": 0.969, "highest_NQR_line_MHz": 0.266}}}, "ground_state": {"method": "r²SCAN+U", "program": "dft", "energy_above_hull_meV_per_atom": 30, "magnetic_order": "ferromagnetic"}, "notes_on_the_results": {"notes": ["By Löwdin's projections, Nb1's d orbitals hold 3.08 electrons, and dxy + dx²−y² − (dxz + dyz)/2 − dz² is +0.02, with z along the axis of Vzz; Nb2's d orbitals hold 3.14 electrons, and dxy + dx²−y² − (dxz + dyz)/2 − dz² is −0.15, with z along the axis of Vzz; Nb3's d orbitals hold 3.09 electrons, and dxy + dx²−y² − (dxz + dyz)/2 − dz² is −0.02, with z along the axis of Vzz. These counts move charge from anions to cations, so they compare only between sites with like neighbours, and to about 0.03 electron. A positive imbalance makes Vzz more positive, but uneven p orbitals, which aren't counted, often outweigh it.", "At Li1, Li2, Li3, V, O1, O2, O3, O4, O5, O6, O7, O8, O9, O10, O11 and O12, a coarser mesh of k-points may change the gradient by up to a quarter, or by 0.04 × 10²¹ V/m² where it is small.", "Where the asymmetry is near 1, Vzz's sign and axis say little.", "The remaining notes are on the crystal's structure and ground state.", "The electrons with a U may settle in several states, and this is the lowest that a search found in this cell.", "The ground state's Fermi level lies about 0.5 eV above a gap of about 0.5 eV, with 1 electron between them for every 20 atoms.", "The crystal comes out as a metal with its U, which suits insulators: a U favours moments, and an order of charges or orbitals that would open a gap can be missed."]}, "run_times": {"this_property": ["r²SCAN+U single point with electric field gradients, 2 runs (20 atoms, spin-polarised): 2.4 min (420 k-points) and 2.6 min (924 k-points) on 16 vCPUs.", "r²SCAN+U single point (20 atoms, 512 k-points, spin-polarised): 4.7 min on 16 vCPUs (Intel Xeon).", "Together these used 2.6 vCPU-hours."]}}